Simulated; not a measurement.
{"formula": "ZrTi4Ir5", "space_group": "P4/mmm", "property": "Bader charges", "method": {"name": "r²SCAN, with Bader's analysis of the density", "program": "our DFT code", "known_error": "In our tests on over 100 crystals, our DFT code's and VASP's mean charges of an element differed by 0.01 e in the median, and by about 0.3 e at most, in perchlorates, where our DFT code's match a calculation with all the electrons."}, "notes": ["A Bader charge is not an oxidation state: in a salt it's usually smaller, and in an alloy it also counts how the atoms share the space.", "Our own script averages the atoms' charges, and gives any maximum of the density on a bond between two like atoms of a non-metal or metalloid to those atoms.", "Electrons between the atoms, as in an electride, count as an atom's unless the density has a maximum there.", "The values leave out spin–orbit coupling."], "values": {"mean_charges_e": {"Zr": 1.49, "Ti": 1.56, "Ir": -1.55}, "mean_basin_volumes_Å3": {"Zr": 13.3, "Ti": 8.8, "Ir": 21.1}}, "structure": {"cell": {"a": 2.964, "c": 17.523}, "sites": [["Zr", "1a", 0, 0, 0], ["Ti", "2g", 0, 0, 0.2064], ["Ti", "2g", 0, 0, 0.4017], ["Ir", "1d", 0.5, 0.5, 0.5], ["Ir", "2h", 0.5, 0.5, 0.1175], ["Ir", "2h", 0.5, 0.5, 0.3012]], "relaxed_in": "r²SCAN", "starting_structure": "a calculated one from the Alexandria database"}, "ground_state": {"method": "r²SCAN", "program": "our DFT code", "energy_above_hull_meV_per_atom": 38, "magnetic_order": "none"}, "run_times": {"this_property": ["Our DFT code, r²SCAN single point with Bader charges (10 atoms, 576 k-points): 26 s on 4 vCPUs (AMD EPYC)."]}}